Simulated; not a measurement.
{"formula": "Mn2GaC", "space_group": "R-3m", "property": "plasma frequency and Fermi velocity", "method": {"name": "r²SCAN", "program": "The DFT code and BoltzTraP2 26.3.1", "known_error": "In our tests on 28 metals, its plasma frequencies missed the measured ones by 13% in the median and were mostly too high, most of all in the magnets Fe and FeSn, at 1.7 and 2.6 times the measured."}, "notes": ["BoltzTraP2 interpolated the bands from 266 irreducible k-points. The sums over the Fermi surface are at 300 K, without spin–orbit coupling. The plasma frequency is Drude's, unscreened. All electrons are taken to have one mean free path λ, which isn't calculated. Correlations that make electrons heavier are left out.", "These are the figures of the magnetic order that is given, and can change much with that order.", "The remaining notes are on the crystal's structure and ground state.", "r²SCAN can give a metal moments that are too large, or that the real one lacks, and can choose the wrong order."], "caution": "The crystal's structure or ground state is in some doubt; see the notes after the results.", "structure": {"cell": {"a": 2.871, "c": 19.019}, "sites": [["Mn", "6c", 0, 0, 0.2232], ["Ga", "3a", 0, 0, 0], ["C", "3b", 0, 0, 0.5]], "relaxed_in": "r²SCAN", "starting_structure": "a calculated one from the Alexandria database"}, "values": {"plasma_frequency_eV": 2.49, "rms_fermi_velocity_1e5_m_per_s": 3.19, "resistivity_times_mean_free_path_1e-16_ohm_m2": 28.5, "lowest_plasma_frequency_eV": 1.78, "highest_plasma_frequency_eV": 2.77, "resistivity_times_mean_free_path_along_best_axis_1e-16_ohm_m2": 25.5, "resistivity_times_mean_free_path_along_worst_axis_1e-16_ohm_m2": 37.3}, "ground_state": {"method": "r²SCAN", "program": "dft", "energy_above_hull_meV_per_atom": 28, "magnetic_order": "antiferromagnetic"}, "notes_on_the_results": {"notes": ["The plasma frequency is 2.77 eV in the ab plane and 1.78 along c, with a root mean square of 2.49. On their own k-mesh, these sums have 0.26 states per eV and atom at the Fermi level.", "The resistivity times λ is 25.5 × 10⁻¹⁶ Ω m² in the ab plane and 37.3 along c, with a harmonic mean of 28.5.", "The remaining notes are on the crystal's structure and ground state.", "The crystal lies 28 meV per atom above another structure of this formula, one built by analogy with a form of Cr₂GaC, in space group P6_3/mmc."]}, "run_times": {"this_property": ["r²SCAN single point with band energies, 3 runs (8 atoms, 1,323 k-points, spin-polarised): from 7 s (bands at 111 k-points) to 15 s (bands at 320 k-points) on 16 vCPUs, summing to 29 s.", "BoltzTraP2, band interpolation and Boltzmann transport, 2 runs (8 atoms, 6 bands): 4 s (266 irreducible k-points) and 5 s (111 irreducible k-points) on 4 vCPUs (AMD EPYC).", "Together these used 8.3 vCPU-minutes."]}}